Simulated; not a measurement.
{"formula": "GdPtAl", "space_group": "Pnma", "property": "electric field gradients and quadrupole couplings", "method": {"name": "r²SCAN", "program": "dft", "known_error": "These runs use the DFT code's usual PAW data, as the ground state did."}, "notes": ["The gradients are for atoms at rest. Vzz is the tensor's principal value of largest size. A coupling is the size of eQVzz/h, for the isotope's tabulated quadrupole moment Q (Stone, IAEA, INDC(NDS)-0833, 2021).", "Spin–orbit coupling is left out, which can move the gradients at and beside Gd and Pt. In our tests it moved some heavy elements' by next to nothing, and Bi's in Bi₂Se₃ by over half.", "The gradient at Gd is less sure than the known error says: in our tests on three metals, Gd's was 0.4 to 1.6 times the measured one.", "We haven't compared a gradient at Pt with measurement, so the known error doesn't cover it.", "The gradients are those of the magnetic state, whose order, uneven filling of the orbitals or slight distortion can give a site a gradient or an asymmetry that the structure's symmetry forbids. Where it makes a site's atoms differ, the largest is given. An NQR line leaves out the hyperfine field of that order, which would split it.", "The remaining notes are on the crystal's structure and ground state.", "r²SCAN can choose the wrong magnetic order in a metal."], "caution": "Some of these results are doubtful; see the notes after them.", "structure": {"cell": {"a": 7.013, "b": 4.424, "c": 7.725}, "sites": [["Gd", "4c", 0.0294, 0.25, 0.1812], ["Pt", "4c", 0.2775, 0.25, 0.8851], ["Al", "4c", 0.1439, 0.25, 0.5654]], "relaxed_in": "r²SCAN", "starting_structure": "a calculated one from the Open Quantum Materials Database"}, "values": {"sites": {"Gd": {"Vzz_1e21_V_per_m2": 11.2, "asymmetry": 0.07, "isotope": "155Gd", "quadrupole_coupling_size_MHz": 342, "highest_NQR_line_MHz": 171}, "Pt": {"Vzz_1e21_V_per_m2": 32.3, "asymmetry": 0.36, "Vzz_axis": "at 48° to its shortest bond (to Al)"}, "Al": {"Vzz_1e21_V_per_m2": -1.1, "asymmetry": 0.45, "isotope": "27Al", "quadrupole_coupling_size_MHz": 3.9, "highest_NQR_line_MHz": 1.13}}}, "ground_state": {"method": "r²SCAN", "program": "dft", "energy_above_hull_meV_per_atom": 0, "magnetic_order": "antiferromagnetic"}, "notes_on_the_results": {"notes": ["By Löwdin's projections in the DFT code, Pt's d orbitals hold 8.98 electrons, and dxy + dx²−y² − (dxz + dyz)/2 − dz² is −0.01, with z along the axis of Vzz. These counts move charge from anions to cations, so they compare only between sites with like neighbours, and to about 0.03 electron. A positive imbalance makes Vzz more positive, but uneven p orbitals, which aren't counted, often outweigh it.", "The gradient at Pt is what is left of large parts that cancel.", "At Gd and Al, a coarser mesh of k-points may change the gradient by up to a quarter, or by 0.04 × 10²¹ V/m² where it is small.", "The remaining notes are on the crystal's structure and ground state.", "Learned potentials relaxed some other structures of this formula and put them higher, and DFT didn't calculate them, so one may still be lower."]}, "run_times": {"this_property": ["r²SCAN single point with electric field gradients (24 atoms, 420 k-points, spin-polarised): 4.2 min on 16 vCPUs (Intel Xeon).", "r²SCAN single point with electric field gradients on a coarser k-mesh as a check (24 atoms, 200 k-points, spin-polarised): 2.8 min on 16 vCPUs (Intel Xeon).", "r²SCAN single point (24 atoms, 200 k-points, spin-polarised): 2.5 min on 16 vCPUs (AMD EPYC).", "Together these used 2.5 vCPU-hours."]}}